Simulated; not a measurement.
{"formula": "CeOs4As12", "space_group": "Im-3", "property": "relaxed structure and formation energy", "method": {"name": "r²SCAN", "program": "dft", "known_error": "On compounds other than oxides and halides in our tests, it missed measured formation enthalpies by 0.06 eV per atom and volumes by 1.6% on average. Its competing phases and elements may have used any of our builds. Put on one zero, their energies agreed within 0.13 meV per atom in nine of ten, but about one magnetic run in fifty ended in another state."}, "notes": ["A learned potential took the relaxation's first steps, and DFT finished it. No distortion of lower symmetry was looked for, except any that an order of spins or orbitals brings, so the crystal may be unstable against one.", "The values with spin–orbit coupling rest on a further run, with no atom moved and the spins started along c. All the others leave it out.", "The hull is built from a list of measured and predicted phases of these elements, in the same method. Most of those were relaxed by a learned potential and then loosely by DFT, which in a few left the potential's cell as it was.", "In our tests the cohesive energies of 22 transition metals missed by 0.4 eV per atom on average, and a compound carries its elements' errors in proportion.", "The formation energy is relative to fcc Ce, hcp Os and black As (not its usual form).", "Our list of phases has no other structure of this formula, so none was compared.", "r²SCAN leaves the 4f electron of trivalent Ce at the Fermi level, which can make an insulator a metal. A partly filled 4f shell has several states in r²SCAN, and a calculation can end in one that is up to 0.1 eV per atom above the lowest.", "r²SCAN can give a metal moments that are too large, or that the real one lacks, and can choose the wrong order.", "The moment on Ce is the spin alone, without the orbital moment, which opposes the spin and is usually larger."], "structure": {"cell": {"a": 8.557}, "sites": [["Ce", "2a", 0, 0, 0], ["Os", "8c", 0.25, 0.25, 0.25], ["As", "24g", 0, 0.1488, 0.3476]], "relaxed_in": "r²SCAN", "before_relaxation": {"source": "a calculated one from the Materials Project", "space_group": "Im-3", "cell": {"a": 8.558}, "sites": [["Ce", "2a", 0, 0, 0], ["Os", "8c", 0.25, 0.25, 0.25], ["As", "24g", 0, 0.1486, 0.3472]]}}, "values": {"formation_energy_eV_per_atom": -0.434, "energy_above_hull_meV_per_atom": 0, "cohesive_energy_eV_per_atom": 4.6, "band_gap_eV": 0.0, "states_at_fermi_level_per_eV_per_atom": null, "unenhanced_sommerfeld_coefficient_mJ_per_K2_per_mol_of_atoms": null, "density_g_per_cm3": 9.54, "volume_Å3_per_atom": 18.43, "magnetic_order": "antiferromagnetic", "kind_of_order_is_decided_in_this_method": true, "net_moment_μB_per_formula_unit": 0.0, "formation_energy_with_spin_orbit_eV_per_atom": -0.426, "band_gap_with_spin_orbit_eV": 0.0, "states_at_fermi_level_with_spin_orbit_per_eV_per_atom": null, "dimensions_of_bonding": 3, "is_polar": false, "nearest_neighbours_Å": {"Os–As": 2.45, "Ce–As": 3.24}, "neighbours": {"Ce": "12 As at 3.24 Å [distorted CeAs₁₂ icosahedron]", "Os": "6 As at 2.45 Å [OsAs₆ octahedron, angles 84 to 96°]", "As": "2 Os at 2.45 Å, 2 As at 2.55 and 2.61 Å and 1 Ce at 3.24 Å"}, "shortest_distances_of_other_pairs_Å": {"Ce–Os": 3.71}, "lowest_mixture_of_other_formulas": [{"formula": "OsAs2", "space_group": "Pnnm", "share_of_atoms": 0.706, "formation_energy_eV_per_atom": -0.282, "structure_is_from": "the Materials Project"}, {"formula": "As", "share_of_atoms": 0.176}, {"formula": "CeAs", "space_group": "Fm-3m", "share_of_atoms": 0.118, "formation_energy_eV_per_atom": -1.752, "structure_is_from": "the Materials Project"}], "energy_above_that_mixture_meV_per_atom": -28}, "measured": ["Measured: band gap 0.005 eV (filled skutterudite, polycrystal, resistivity)."], "notes_on_the_results": {"notes": ["Through its 12 As, Ce shares faces with 8 Os. Through its 6 As, Os shares faces with 2 Ce, and corners with 6 Os (Os–As–Os 121°).", "The relaxed crystal is itself among the listed phases, one from the Materials Project, and the Materials Project or the COD lists a sample in its space group.", "It has no gap, as the valence and conduction bands overlap, by at least 0.24 eV.", "With spin–orbit coupling it has no gap, as the valence and conduction bands touch. Without it there is none, as they overlap by at least 0.24 eV.", "No value is given for the states at the Fermi level or the Sommerfeld coefficient, since the states vary too steeply with energy there for an average to describe them."]}, "run_times": {"relaxation_and_ground_state": ["r²SCAN single point (17 atoms, 3×3×3 k-mesh, spin-polarised): 62 s on 4 vCPUs (AMD EPYC).", "r²SCAN relaxation (17 atoms, 5×5×5 k-mesh, spin-polarised, 5 steps): 11 s on 16 vCPUs (AMD EPYC).", "r²SCAN single point (17 atoms, 6×6×6 k-mesh, light settings): 12 s on 4 vCPUs (AMD EPYC).", "r²SCAN single point, 5 runs (spin-polarised): from 11 s (17 atoms, 6×6×6 k-mesh, light settings) to 55 s (34 atoms, 128 k-points) on 16 vCPUs (AMD EPYC), summing to 2.6 min.", "r²SCAN single point with band energies, 2 runs (34 atoms, 128 k-points, spin-polarised): 58 s (bands at 9 k-points) and 79 s (bands at 35 k-points) on 16 vCPUs (AMD EPYC).", "r²SCAN single point with density of states (34 atoms, 32 k-points, 256-point k-mesh for the density of states, spin-polarised): 32 s on 16 vCPUs (AMD EPYC).", "r²SCAN+SOC single point with density of states (34 atoms, 32 k-points, 256-point k-mesh for the density of states): 3.9 min on 16 vCPUs (AMD EPYC).", "r²SCAN+SOC single point with band energies (34 atoms, 32 k-points, bands at 10 k-points): 2.3 min on 16 vCPUs (AMD EPYC).", "Together these used 3.2 vCPU-hours."]}}